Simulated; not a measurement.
{"formula": "MoSi2", "space_group": "I4/mmm", "property": "a calculation that gave no result", "of": {"calculation": "a search for hops in a learned potential", "settings": {"ion": "Si", "by": "interstitial"}}, "method": {"name": "a search for hops in a learned potential, for the crystal as relaxed in r²SCAN", "program": "UPET 0.3.1, and the DFT code"}, "structure": {"cell": {"a": 3.202, "c": 7.819}, "sites": [["Mo", "2a", 0, 0, 0], ["Si", "4e", 0, 0, 0.3353]], "relaxed_in": "r²SCAN", "starting_structure": "a measured one from the Crystallography Open Database"}, "ground_state": {"method": "r²SCAN", "program": "dft", "energy_above_hull_meV_per_atom": 0, "magnetic_order": "none"}, "notes_on_the_results": {"notes": ["No barrier is given for interstitial Si in all three directions, since the search in the learned potential failed to reach the saddle of a hop that may decide the barrier, and a second search, in PET-OMat, gave no sound path either. So DFT had no sound path to calculate. The search ran in the learned potential PET-MAD, in a supercell of 48 atoms that repeats every 9.1 Å, with the crystal's lattice held. The interstitial and its saddles were then relaxed again in a cell of 288 atoms (16.3 Å), whose energies are given. The interstitial is at (0.00, 0.50, 0.25), with 4 Si at 2.17 Å and 4 Mo at 2.52 Å. Energies are counted from the interstitial's lowest form. The lowest hops are one in which 2 atoms move together, by 1.73 and 1.73 Å, with its saddle at 0.50 eV; one of 2.26 Å along ⟨110⟩, at 2.25 eV; one in which 2 atoms move together, by 3.64 and 1.73 Å, at 2.27 eV; another in which 2 atoms move together, by 1.73 and 1.73 Å, at 2.27 eV; one in which 2 atoms move together, by 3.64 and 3.61 Å, at 2.73 eV. Of 22 candidate hops, 19 were followed to a saddle. As the potential relaxes them, without DFT, the hops that it followed to a saddle cross the crystal in all three directions at 2.73 eV, which is at best an upper limit. That figure doesn't count as a value. Halfway along, and roughly relaxed by the potential in the smaller cell, one hop whose saddle wasn't reached lies at 0.99 eV. The search broke down there, so that is no result. Every barrier, place, length and energy here, but the perfect crystal's, comes from structures that the learned potential relaxed and DFT didn't. Fixed settings of the search for hops, unless a run says otherwise: BFGS relaxes the defect's forms to 0.015 eV/Å or for 150 steps, whichever comes first. A band starts with 5 to 9 images between its ends, and has springs of 1 eV/Å² and the improved tangent. FIRE moves it to 0.3 eV/Å or for 25 steps, and then, with its top image climbing and looser limits for the others, to 0.04 eV/Å or for 80 steps. A band that passes a resting place is split there. A top image that hasn't settled is then moved on its own, by BFGS. A hop is given up if its ends relax to other places, if over 0.12 eV/Å is left on its top image, or if an atom jumps over 2.2 Å between images. In a larger cell BFGS relaxes each form and saddle to 0.01 eV/Å or for 110 steps, with a saddle kept from moving along its band. Any band still running 120 minutes into the search is stopped, and so is any relaxation at 180 minutes. In the supercell the potential has 0.56 eV for the saddle that limits its own easiest path, and on the same structures, with no atom moved, a second potential, PET-OMat, has 0.53 eV."]}, "run_times": {"this_calculation": ["The learned potential PET-MAD, relaxations and nudged elastic bands for an interstitial's hops (49 atoms, at least 19 paths, minima and saddles relaxed again with 289 atoms): 55 min on 16 vCPUs (AMD EPYC).", "The learned potential PET-OMat, relaxations and nudged elastic bands for an interstitial's hops (49 atoms, at least 16 paths, minima and saddles relaxed again with 289 atoms): 40 min on 16 vCPUs (AMD EPYC).", "Together these used 25 vCPU-hours."]}}